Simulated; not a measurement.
{"material": "amorphous Si₅₇H₂₆N₁₇ at 2.243 g/cm³", "nominal_atomic_percent": {"H": 26.0, "N": 17.0, "Si": 57.0}, "how_its_cells_were_made": "Learned potentials (NEPs) cooled 6 melts of about 121 atoms (starting temperature 2800 to 3300 K) at 6.2 to 29 K/ps, at the stated density. Of several coolings of each, the amorphous one of lowest energy was annealed by the learned potential PET-MAD. The amorphous ones were 4 from NEP89 and 2 from the NEP fitted to PBEsol. VASP, in r²SCAN+rVV10 without spin, then relaxed each glass's atoms at 0 K. Springs hindered gas molecules from forming while it was hot. The density is an input. So fast a quench leaves far more dangling bonds than a real film has, and the composition may really crystallise or unmix.", "cell": "Number 3 of 6. One cell's values scatter about the glass's.", "atoms_in_the_cell": {"H": 31, "N": 21, "Si": 69}, "structure": {"method": "A learned potential's quench, last relaxed in r²SCAN+rVV10 by our DFT code.", "cubic_cell_side_angstrom": 11.877, "positions_angstrom": {"H": [[9.95, 6.7, 4.31], [2.22, 7.45, 3.52], [6.26, 0.09, 4.19], [0.11, 5.49, 2.79], [8.08, 6.46, 2.46], [7.32, 5.12, 10.35], [3.85, 2.42, 10.82], [1.86, 1.92, 10.63], [5.3, 2.17, 4.84], [6.38, 2.47, 6.59], [7.78, 5.16, 4.01], [10.3, 5.93, 9.16], [11.29, 0.55, 3.86], [0.27, 1.98, 0.56], [1.56, 8.55, 7.5], [6.23, 2.7, 10.66], [10.92, 11.76, 0.87], [3.39, 6.5, 9.47], [1.19, 1.53, 3.4], [7.31, 7.65, 0.27], [3.74, 10.0, 6.63], [5.11, 5.13, 9.25], [11.27, 7.7, 3.06], [9.57, 7.67, 0.54], [7.22, 11.34, 2.37], [8.52, 6.72, 10.35], [10.21, 6.06, 1.4], [5.74, 1.2, 8.13], [1.58, 11.78, 5.4], [1.06, 4.01, 10.9], [3.46, 4.8, 10.88]], "N": [[5.6, 7.8, 7.16], [5.94, 0.11, 10.53], [3.65, 11.81, 8.87], [4.99, 0.48, 1.33], [11.55, 0.59, 10.25], [4.0, 9.03, 9.34], [9.35, 9.21, 10.35], [6.63, 8.38, 9.78], [11.59, 9.3, 0.05], [1.09, 0.38, 7.87], [6.08, 10.48, 8.05], [9.2, 7.98, 8.19], [4.76, 7.48, 11.57], [8.99, 10.03, 1.21], [6.16, 9.87, 0.5], [3.54, 10.78, 11.48], [10.94, 10.4, 8.27], [11.75, 8.0, 9.46], [1.41, 10.28, 9.83], [2.07, 7.93, 11.22], [6.94, 8.96, 3.17]], "Si": [[3.07, 0.84, 5.59], [7.34, 9.99, 1.8], [5.4, 11.86, 8.88], [10.54, 1.95, 9.77], [5.16, 11.24, 0.03], [0.91, 1.09, 11.42], [6.12, 1.73, 1.8], [0.79, 5.81, 5.94], [3.54, 0.25, 2.31], [3.55, 7.67, 10.37], [6.63, 10.85, 6.4], [6.67, 5.36, 4.97], [11.68, 6.27, 9.6], [8.6, 1.79, 4.9], [1.98, 8.73, 4.3], [3.77, 10.08, 3.55], [4.72, 4.76, 7.86], [2.71, 1.04, 7.89], [8.74, 4.1, 7.91], [6.43, 1.58, 4.05], [9.86, 9.91, 4.76], [2.04, 3.83, 5.39], [10.32, 11.04, 6.75], [7.06, 1.45, 10.67], [2.02, 7.64, 1.13], [10.32, 5.76, 5.41], [8.29, 8.01, 9.7], [0.33, 0.5, 6.31], [0.04, 4.95, 11.48], [10.06, 3.52, 11.57], [5.55, 8.9, 8.52], [9.87, 9.04, 0.1], [1.03, 5.51, 1.62], [0.86, 4.89, 8.08], [8.39, 0.56, 6.87], [8.43, 1.84, 8.86], [8.21, 1.56, 0.89], [7.05, 7.3, 6.21], [9.57, 11.67, 1.48], [11.68, 9.06, 3.51], [0.74, 9.63, 1.44], [5.27, 8.35, 3.12], [0.28, 11.35, 9.07], [4.24, 6.75, 6.65], [3.12, 10.47, 9.82], [4.28, 7.19, 1.35], [2.09, 7.72, 6.39], [4.72, 6.34, 4.33], [2.76, 3.47, 7.7], [9.46, 3.32, 2.01], [5.89, 3.89, 0.96], [7.85, 4.57, 11.63], [0.77, 8.86, 10.62], [4.42, 10.86, 5.6], [9.84, 0.16, 3.74], [8.92, 6.5, 7.3], [4.45, 5.12, 2.35], [10.12, 3.5, 4.4], [3.86, 3.63, 11.69], [6.2, 8.37, 11.46], [8.83, 5.55, 1.56], [6.67, 3.92, 6.77], [2.64, 3.78, 1.82], [11.03, 3.3, 7.84], [2.19, 11.34, 0.63], [0.02, 2.68, 5.7], [10.39, 8.94, 8.98], [2.57, 2.1, 3.55], [7.63, 9.13, 4.82]]}}, "density": {"method": "It's an input.", "g_per_cm3": 2.24}, "pressure": {"method": "The static pressure at that density, in r²SCAN+rVV10 by our DFT code.", "known_error": "It was within 1.5 GPa of VASP's in 19 films. It depends on the quench, and isn't a prediction of a deposited film's stress.", "gpa": 1.1}, "thermal_conductivity": {"method": "Calculated by the harmonic theory of Allen and Feldman, in r²SCAN+rVV10 without spin, by our plane-wave PAW DFT code. That relaxed the cell's atoms again at its volume, to 0.003 eV/Å, and found its force constants by perturbation theory, at 500 eV and the k-point (¼, ¼, ¼). They were interpolated to 4×4×4 wavevectors, with the long-ranged forces of the Born charges. A mode's diffusivity sums its couplings to the others by the heat flux, and we gave that sum's delta function a Gaussian's standard deviation of 1.3 meV, which is four spacings of the lower half of the modes. The modes have Bose–Einstein statistics, and the structure is frozen at every temperature. Anharmonicity, the long free paths of sound waves, any electrons' heat and a film's interfaces are left out.", "known_error": "It failed its check, and can read far too low. For 17 films of silicon nitride, silicon and carbon at room temperature, it gave a median 0.7 of the measured value, and 0.4 to 1.0 for eight in ten. It told them apart no better than one constant does. Hydrogenated silicon came out at a third of the measured value, and a bulk diamond-like carbon at under a tenth. Three carbon films read 0.8 to 1.5 at room temperature, and 0.4 to 0.9 at 100 K.", "cautions": ["Some of these results are doubtful; see the notes after them."], "at_300_k_w_per_m_k": 0.666, "along_x_y_and_z_at_300_k_w_per_m_k": [0.757, 0.581, 0.661], "by_temperature_w_per_m_k": {"100 K": 0.366, "150 K": 0.495, "200 K": 0.576, "250 K": 0.63, "300 K": 0.666, "400 K": 0.711, "500 K": 0.736, "600 K": 0.751}, "notes_on_the_results": {"cautions": ["In this cell, halving or doubling the Gaussian changes the value at 100 K by 12%."]}}, "dielectric_response": {"method": "Perturbation theory in r²SCAN+rVV10 by our DFT code, on a shifted 2×2×2 mesh, with the ions' part from the harmonic modes at Γ. One soft mode can dominate that part in a cell.", "known_error": "These weren't checked against measurements, and defect levels in a quenched cell's gap can inflate them. In 16 cells the electronic constant was a median 7% above that of a method in VASP, and the static one 11%.", "electronic_dielectric_constant": 8.9, "static_dielectric_constant": 11.2, "mean_born_charges_e": {"H": -0.59, "N": -3.06, "Si": 1.2}}, "run_times": ["r²SCAN+rVV10 relaxation, perturbation theory with a field and Allen–Feldman sums in our DFT code (121 atoms): 1,767 s on 16 vCPUs (AMD EPYC)."]}